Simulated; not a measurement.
{"series": "A molecule breaks one of a surface atom's bonds (the etchant: HF; the proton's relay: H₂O; the surface: β-Si₃N₄(0001) with 6.0 NH₂ and 6.0 NH per nm²; the site: 1; the bond: to NH₂; the atom's end groups: (NH₂); the atom's bonds to the solid: 3)", "what_changes": "the reacting element", "about": "These values are gathered from the members' own records, and the series may have further members that aren't given here. A pair of members is compared in the methods that have both. The methods disagree on it if two put it in opposite orders, each by more than any stated margin, and it's otherwise too close to tell if one is within that margin. Signs are counted likewise. A percentage is null where the mean size is within the margin. Agreement between methods doesn't show that they're right.", "quantities": [{"quantity": "the barrier from the lowest earlier minimum on the surface to the saddle, in eV"}, {"quantity": "the largest rise on the whole way from the reactants to the products, any desorption included, in eV"}, {"quantity": "the saddle's energy from the gas, in eV", "methods_and_checks": ["Plane-wave PAW DFT on slabs in VASP 6.6.1, with no zero-point terms. A learned potential proposed the structures, r²SCAN+rVV10 converged them, and any other method is a single point on those. Where 17 saddles from the same search were set against experiments, mostly for small molecules on silicon and metals, r²SCAN+rVV10's energy from the gas was off by 0.38 eV on average (70% of their mean size), and too low in 16. Against seven measured activation energies of eliminations from silanes, halodisilanes and germanes in the gas, r²SCAN+rVV10 with zero-point terms was off by 0.18 eV on average (8%), and missed our mark on the changes between like reactions (0.28 eV off, or about 100% of their mean size). On those molecules ωB97M-V (7%) and CCSD(T) (5%) met our marks. The highest step of one atom's removal didn't predict the measured activation energies of eight whole etches of Si and SiO₂, and missed our mark. Three of those, all by halogens or their atoms, had a stage for which no path to a stable product was found, and the other five were off by 0.8 eV on average (about 80%). These checks, and any counts of repeated searches, are from calculations in our DFT code, another code. The quickest 26 of 28 steps that were searched afresh in both codes had the same sort of outcome, though in one a search found only a part of the path. Their r²SCAN+rVV10 barriers and other energies differed by a mean 0.018 eV (under 2%), and by at most 0.05 eV but for two reaction energies (0.13 and 0.28 eV), whose searches probably found different products. The other 2 weren't compared. RPBE has no dispersion term, so can put a state that dispersion binds, as it does a large adsorbed molecule, far too high. The methods' agreement is therefore also counted without it. A value “on a cluster” is a hybrid's on the slab, corrected to the named method on a cluster that is cut from it, and so isn't independent of that hybrid's."], "agreement": {"margin": 0.03, "all methods": {"on_each_pair's_order": {"agree": 3, "disagree": 0}}, "HSE06-D3(BJ) against r²SCAN+rVV10": {"on_each_pair's_order": {"agree": 3, "disagree": 0}, "mean_difference": 0.17, "mean_absolute_difference_as_percent_of_the_mean_size": 16.7}, "rev-vdW-DF2 against r²SCAN+rVV10": {"on_each_pair's_order": {"agree": 3, "disagree": 0}, "mean_difference": 0.0733, "mean_absolute_difference_as_percent_of_the_mean_size": 7.2}, "CCSD(T) on a cluster against r²SCAN+rVV10": {"on_each_pair's_order": {"agree": 3, "disagree": 0}, "mean_difference": 0.403, "mean_absolute_difference_as_percent_of_the_mean_size": 39.5}, "ωB97M-V on a cluster against r²SCAN+rVV10": {"on_each_pair's_order": {"agree": 3, "disagree": 0}, "mean_difference": 0.283, "mean_absolute_difference_as_percent_of_the_mean_size": 27.8}}}, {"quantity": "the adsorption energy, in eV", "methods_and_checks": ["Plane-wave PAW DFT on slabs in VASP 6.6.1, with no zero-point terms. A learned potential proposed the structures, r²SCAN+rVV10 converged them, and any other method is a single point on those. Where 17 saddles from the same search were set against experiments, mostly for small molecules on silicon and metals, r²SCAN+rVV10's energy from the gas was off by 0.38 eV on average (70% of their mean size), and too low in 16. Against seven measured activation energies of eliminations from silanes, halodisilanes and germanes in the gas, r²SCAN+rVV10 with zero-point terms was off by 0.18 eV on average (8%), and missed our mark on the changes between like reactions (0.28 eV off, or about 100% of their mean size). On those molecules ωB97M-V (7%) and CCSD(T) (5%) met our marks. The highest step of one atom's removal didn't predict the measured activation energies of eight whole etches of Si and SiO₂, and missed our mark. Three of those, all by halogens or their atoms, had a stage for which no path to a stable product was found, and the other five were off by 0.8 eV on average (about 80%). These checks, and any counts of repeated searches, are from calculations in our DFT code, another code. The quickest 26 of 28 steps that were searched afresh in both codes had the same sort of outcome, though in one a search found only a part of the path. Their r²SCAN+rVV10 barriers and other energies differed by a mean 0.018 eV (under 2%), and by at most 0.05 eV but for two reaction energies (0.13 and 0.28 eV), whose searches probably found different products. The other 2 weren't compared. RPBE has no dispersion term, so can put a state that dispersion binds, as it does a large adsorbed molecule, far too high. The methods' agreement is therefore also counted without it. A value “on a cluster” is a hybrid's on the slab, corrected to the named method on a cluster that is cut from it, and so isn't independent of that hybrid's."], "agreement": {"margin": 0.03, "all methods": {"on_each_pair's_order": {"agree": 6, "disagree": 1, "too_close_to_tell": 3}}, "HSE06-D3(BJ) against r²SCAN+rVV10": {"on_each_pair's_order": {"agree": 6, "disagree": 0, "too_close_to_tell": 4}, "mean_difference": 0.174, "mean_absolute_difference_as_percent_of_the_mean_size": 10.5}, "rev-vdW-DF2 against r²SCAN+rVV10": {"on_each_pair's_order": {"agree": 6, "disagree": 0, "too_close_to_tell": 4}, "mean_difference": 0.112, "mean_absolute_difference_as_percent_of_the_mean_size": 6.8}, "ωB97M-V on a cluster against r²SCAN+rVV10": {"on_each_pair's_order": {"agree": 7, "disagree": 0, "too_close_to_tell": 3}, "mean_difference": 0.248, "mean_absolute_difference_as_percent_of_the_mean_size": 15.0}, "CCSD(T) on a cluster against r²SCAN+rVV10": {"on_each_pair's_order": {"agree": 2, "disagree": 0, "too_close_to_tell": 1}, "mean_difference": 0.31, "mean_absolute_difference_as_percent_of_the_mean_size": 18.8}}}, {"quantity": "the reaction energy, in eV", "methods_and_checks": ["Plane-wave PAW DFT on slabs in VASP 6.6.1, with no zero-point terms. A learned potential proposed the structures, r²SCAN+rVV10 converged them, and any other method is a single point on those. Where 17 saddles from the same search were set against experiments, mostly for small molecules on silicon and metals, r²SCAN+rVV10's energy from the gas was off by 0.38 eV on average (70% of their mean size), and too low in 16. Against seven measured activation energies of eliminations from silanes, halodisilanes and germanes in the gas, r²SCAN+rVV10 with zero-point terms was off by 0.18 eV on average (8%), and missed our mark on the changes between like reactions (0.28 eV off, or about 100% of their mean size). On those molecules ωB97M-V (7%) and CCSD(T) (5%) met our marks. The highest step of one atom's removal didn't predict the measured activation energies of eight whole etches of Si and SiO₂, and missed our mark. Three of those, all by halogens or their atoms, had a stage for which no path to a stable product was found, and the other five were off by 0.8 eV on average (about 80%). These checks, and any counts of repeated searches, are from calculations in our DFT code, another code. The quickest 26 of 28 steps that were searched afresh in both codes had the same sort of outcome, though in one a search found only a part of the path. Their r²SCAN+rVV10 barriers and other energies differed by a mean 0.018 eV (under 2%), and by at most 0.05 eV but for two reaction energies (0.13 and 0.28 eV), whose searches probably found different products. The other 2 weren't compared. RPBE has no dispersion term, so can put a state that dispersion binds, as it does a large adsorbed molecule, far too high. The methods' agreement is therefore also counted without it. A value “on a cluster” is a hybrid's on the slab, corrected to the named method on a cluster that is cut from it, and so isn't independent of that hybrid's."], "agreement": {"margin": 0.03, "all methods": {"on_each_pair's_order": {"agree": 7, "disagree": 0, "too_close_to_tell": 3}}, "HSE06-D3(BJ) against r²SCAN+rVV10": {"on_each_pair's_order": {"agree": 8, "disagree": 0, "too_close_to_tell": 2}, "mean_difference": 0.1, "mean_absolute_difference_as_percent_of_the_mean_size": 9.1}, "rev-vdW-DF2 against r²SCAN+rVV10": {"on_each_pair's_order": {"agree": 8, "disagree": 0, "too_close_to_tell": 2}, "mean_difference": 0.048, "mean_absolute_difference_as_percent_of_the_mean_size": 4.4}, "ωB97M-V on a cluster against r²SCAN+rVV10": {"on_each_pair's_order": {"agree": 8, "disagree": 0, "too_close_to_tell": 2}, "mean_difference": 0.066, "mean_absolute_difference_as_percent_of_the_mean_size": 6.0}, "CCSD(T) on a cluster against r²SCAN+rVV10": {"on_each_pair's_order": {"agree": 2, "disagree": 0, "too_close_to_tell": 1}, "mean_difference": 0.137, "mean_absolute_difference_as_percent_of_the_mean_size": 15.3}}}]}